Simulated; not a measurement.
{"formula": "Sc5NiTe2", "space_group": "Pbam", "property": "magnetic ground state among collinear orders", "method": {"name": "r²SCAN", "program": "dft", "known_error": "On metals with no moment on V to Ni or in an f shell in our tests, it told rightly whether a magnet has a net moment or is an antiferromagnet in 4 of 7, gave moments to 7 of 18 that have no magnetic order, and made weak magnets' moments several times too large. Its competing phases and elements may have used any of our builds. Put on one zero, their energies agreed within 0.13 meV per atom in nine of ten, but about one magnetic run in fifty ended in another state."}, "notes": ["The moments are spins alone, and a site's is that within a sphere whose radius is about 0.4 of its atom's shortest bond.", "A label such as Sc1 counts that element's sites, in the structure's order.", "The values with spin–orbit coupling rest on a further run, with no atom moved and the spins started along c. All the others leave it out.", "r²SCAN can give a metal moments that are too large, or that the real one lacks, and can choose the wrong order."], "caution": "Some of these results are doubtful; see the notes after them.", "structure": {"cell": {"a": 7.353, "b": 11.534, "c": 4.144}, "sites": [["Sc", "2a", 0, 0, 0], ["Sc", "4g", 0.1382, 0.306, 0], ["Sc", "4h", 0.1799, 0.5657, 0.5], ["Ni", "2c", 0, 0.5, 0], ["Te", "4h", 0.0667, 0.826, 0.5]], "relaxed_in": "r²SCAN", "starting_structure": "a calculated one from the Alexandria database"}, "values": {"magnetic_order": "antiferromagnetic", "kind_of_order_is_decided_in_this_method": true, "net_moment_μB_per_formula_unit": 0.0, "site_moments_μB": {"Sc1": [0.48, -0.48], "Sc2": [0.05, -0.05], "Sc3": [0.13, -0.13, 0.1, -0.1]}, "with_spin_orbit": {"sizes_of_spin_moments_μB": {"Sc": {"from": 0.04, "to": 0.48}}}, "without_it_on_the_same_k_points": {"sizes_of_spin_moments_μB": {"Sc": {"from": 0.04, "to": 0.48}}}, "list_of_orders": [{"order": "the ground state's order (spins opposed in none of the Sc1–Sc1 pairs at 4.17 Å, half at 6.81 Å and all at 7.33 Å)", "energy_meV_per_magnetic_atom": -8.2}, {"order": "spins opposed in all of the Sc1–Sc1 pairs at 4.17 Å, half at 6.81 Å and all at 7.33 Å", "energy_meV_per_magnetic_atom": -5.4}, {"order": "spins opposed in none of the Sc1–Sc1 pairs at 4.17 Å, all at 6.81 Å and none at 7.33 Å", "energy_meV_per_magnetic_atom": -2.7}, {"order": "spins opposed in none of the Sc1–Sc1 pairs at 4.17 Å, half at 6.81 Å and none at 7.33 Å", "energy_meV_per_magnetic_atom": -0.8}, {"order": "parallel spins", "energy_meV_per_magnetic_atom": 0}]}, "ground_state": {"method": "r²SCAN", "program": "dft", "energy_above_hull_meV_per_atom": 80}, "notes_on_the_results": {"notes": ["By their coarse meshes of k-points, the list's energies can be several meV off.", "Spins are parallel out to 4.14 Å, and opposed in half of the Sc1–Sc1 pairs at 6.84 Å and in all at 7.35 Å. The spins form (100) layers 3.7 Å apart, two up and two down.", "This is the lowest state found from nine collinear starts. The list's distances and energies, per magnetic atom, are from rougher runs with fewer k-points, on the structure relaxed from parallel spins. With the two compared states relaxed and with the full k-points, this state lies 10.2 meV per magnetic atom below parallel spins. The list leaves out further states, from +3.5 up. The atoms that count as magnetic here are 1/5 of the Sc."]}}